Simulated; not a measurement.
{"formula": "CmBr4", "space_group": "P-1", "property": "effective masses", "method": {"name": "r²SCAN+rVV10 without spin–orbit coupling or phonons, as the bare bands' conductivity masses, averaged over each edge's carriers at 300 K", "program": "The DFT code and BoltzTraP2 26.3.1", "known_error": "We have no test on magnets or on bands as narrow as its electrons', whose masses depend strongly on the functional, and whose real carriers often hop as small polarons."}, "notes": ["A carrier's mass is the harmonic mean over directions.", "The distance to the next band is the least at one k-point, among the states within 0.1 eV of the edge.", "The moments are held in their order, which a real crystal may have lost at 300 K. Another order, even of nearly the same energy, can halve or double a heavy mass.", "Values are capped at 50 mₑ. A heavier mass is only rough, and the interpolation's noise can make it far too light.", "In reality an actinide's 5f bands are much changed by spin–orbit coupling and by correlation, which are left out, so the figures for any edge that is made of them are only a rough guide.", "Coordinates of k are in the reciprocal axes of the conventional cell.", "The remaining notes are on the crystal's structure and ground state.", "Nearly all the compounds of Cm from which the hull is built are copies of like elements' compounds, so a missing competing phase is likelier than usual.", "A partly filled 5f shell has several states in r²SCAN, and a calculation can end in one that is up to 0.1 eV per atom above the lowest, with another gap and another ranking of the magnetic orders.", "The ground state's moments on curium are the spins alone, without the orbital moments that spin–orbit coupling brings. The real moments on curium, and their order, may be quite different, or they may vanish.", "r²SCAN puts the filled 5f levels of curium too high and the empty ones too low, so the real gap may be much wider than r²SCAN's, as it was by 1.5 to 2 eV in our tests of three dioxides.", "r²SCAN+rVV10 can choose the wrong magnetic order, or give one to a crystal that really has none."], "values": {"electron_mass_mₑ": 14, "electron_masses_by_direction_mₑ": {"at 18° from [1−10]": 5.7, "at 19° from b": 44, "at 7° from the normal to the ab plane": "over 50"}, "electron_mass_within_layers_mₑ": 15, "electron_density_of_states_mass_mₑ": 14, "effective_density_of_conduction_states_at_300_K_per_cm3": 1.3e+21, "conduction_bottom_at": "near k = (0.22, −0.11, 0.09)", "distance_to_the_next_conduction_band_of_its_spin_eV": 1.02, "hole_mass_mₑ": 2.8, "hole_masses_by_direction_mₑ": {"at 3° from a": 1.1, "at 23° from [1−1−1]": 11, "at 15° from the normal to the ab plane": 24}, "hole_mass_within_layers_mₑ": 2.0, "hole_density_of_states_mass_mₑ": 6.9, "effective_density_of_valence_states_at_300_K_per_cm3": 4.5e+20, "valence_top_at": "near k = (0, 0.37, 0.11)", "distance_to_the_next_valence_band_of_its_spin_eV": 0.03}, "structure": {"cell": {"a": 7.196, "b": 7.428, "c": 7.59, "alpha": 67.28, "beta": 63.6, "gamma": 69.05}, "sites": [["Cm", "2i", 0.1616, 0.006, 0.1853], ["Br", "2i", 0.0749, 0.6966, 0.5782], ["Br", "2i", 0.1436, 0.7404, 0.0109], ["Br", "2i", 0.3362, 0.1062, 0.4724], ["Br", "2i", 0.4209, 0.2613, 0.8595]], "relaxed_in": "r²SCAN+rVV10", "starting_structure": "a guess, made by putting other elements into another crystal's structure, with its cell estimated from like compounds, by learned potentials and a fit to DFT's volumes"}, "ground_state": {"method": "r²SCAN+rVV10", "program": "dft", "energy_above_hull_meV_per_atom": 26, "magnetic_order": "antiferromagnetic"}, "notes_on_the_results": {"notes": ["Electrons, whose edge lies at a point near k = (0.22, −0.11, 0.09): 5.69 mₑ at 18° from [1−10], 44.2 at 19° from b and 84 at 7° from the normal to the ab plane, with a harmonic mean of 14.3. Within the layers the mass runs from 8.54 mₑ at 8° from a to 73 at 18° from the normal to the ab plane, with a harmonic mean of 15.3, or 14.6 with the heavier counted as 50. Their density-of-states mass, with all bands and valleys, is 13.9 mₑ. At the edge's own wavevector, the next band of its spin lies 1.13 eV higher. Among the states within 0.1 eV of the edge, that vertical distance falls to about 1.02 eV."]}, "run_times": {"this_property": ["r²SCAN+rVV10 single point with band energies, 6 runs (10 atoms, 144 k-points, spin-polarised): from 50 s (bands at 92 k-points) to 3.9 min (bands at 320 k-points) on 16 vCPUs, summing to 16 min.", "BoltzTraP2, band interpolation and Boltzmann transport (10 atoms, 14 bands, 633 irreducible k-points): 10 s on 4 vCPUs (Intel Xeon).", "Together these used 4.4 vCPU-hours."]}}